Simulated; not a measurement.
{"formula": "SrLaCoO4", "space_group": "Cmcm", "property": "spin–orbit splittings at the band edges", "method": {"name": "r²SCAN with spin–orbit coupling", "program": "dft", "known_error": "In our tests on 11 semiconductors with no atom heavier than tellurium, r²SCAN's split-off energies were typically 5% under the measured ones (in Carrier and Wei, arXiv:cond-mat/0403409), while its gaps are usually too narrow, and its spin splittings have had only one test against measurement (Sakano et al., arXiv:1205.3005)."}, "notes": ["The bands, and so the gap, were made self-consistent with spin–orbit coupling, with no atom moved.", "The crystal has an inversion, which with time reversal keeps every level twofold, so no band's spins are split.", "Coordinates of k are in the reciprocal axes of the conventional cell.", "The remaining notes are on the crystal's structure and ground state.", "In a compound of low-spin Fe, Co or Ni without moments, the gap in r²SCAN+U can be too wide as well as too narrow."], "structure": {"cell": {"a": 5.366, "b": 12.321, "c": 5.379}, "sites": [["Sr", "4c", 0, 0.1067, 0.25], ["La", "4c", 0, 0.3859, 0.25], ["Co", "4c", 0, 0.7499, 0.25], ["O", "4c", 0, 0.5838, 0.25], ["O", "4c", 0, 0.9069, 0.25], ["O", "8d", 0.25, 0.25, 0]], "relaxed_in": "r²SCAN+U (U = 2.3 eV on Co)", "starting_structure": "a calculated one from the Alexandria database"}, "values": {"r²SCAN_gap_without_the_coupling_eV": 0.3, "r²SCAN_gap_with_the_coupling_eV": 0.29, "valence_top_at": "Γ", "conduction_bottom_at": "zone-boundary point k = (0, 1, 0)", "valence_spin_splitting_meV": 0, "valence_spin_splitting_coefficient_α_eV_Å": 0, "conduction_spin_splitting_meV": 0, "conduction_spin_splitting_coefficient_α_eV_Å": 0}, "ground_state": {"method": "r²SCAN+U", "program": "dft", "energy_above_hull_meV_per_atom": 11, "magnetic_order": "none"}, "notes_on_the_results": {"notes": ["Without the coupling, the valence edge at Γ has three levels within 61 meV. With it, the second pair of levels there lies 62 meV lower than the first, and the third 82 meV lower. The closest fit to one threefold level has a split-off energy of 51 meV, with the reverse of the coupling's sign in p orbitals. That doesn't count as a value, since unrelated levels can fit an energy so far under their spread by chance.", "Without the coupling, the conduction edge isn't a threefold level that lies clear of the other bands, so it gets no split-off energy.", "The remaining notes are on the crystal's structure and ground state.", "The crystal's relaxation began in space group Pnma with 28 atoms in the primitive cell, and ended within 0.03 Å of the higher symmetry of space group Cmcm.", "The crystal lies 11 meV per atom above another structure of this formula, one from our own calculations in space group C2/m."]}, "run_times": {"this_property": ["r²SCAN single point, 2 runs: 17 s (14 atoms, 200 k-points) and 28 s (28 atoms, 36 k-points) on 4 vCPUs (Intel Xeon).", "r²SCAN single point (28 atoms, 100 k-points): 13 s on 16 vCPUs (Intel Xeon).", "r²SCAN single point with band energies (14 atoms, 144 k-points, bands at 133 k-points): 17 s on 16 vCPUs (Intel Xeon).", "r²SCAN single point with band energies (14 atoms, 144 k-points, bands at 8 k-points): 18 s on 4 vCPUs (Intel Xeon).", "r²SCAN+SOC single point with band energies (14 atoms, 96 k-points, with a search for the band edges over many further k-points): 8 s on 16 vCPUs (AMD EPYC).", "Together these used 14 vCPU-minutes."]}}